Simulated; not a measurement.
{"formula": "KLaSi(CN2)4", "space_group": "P2_12_12", "property": "Raman spectrum", "method": {"name": "harmonic modes at Γ, from force constants, Born charges and Raman tensors by perturbation theory in r²SCAN, with Placzek's formula for a powder's areas at 532 nm and 300 K, off resonance", "program": "The DFT code, with our own scripts for the modes, their symmetries and their areas", "known_error": "In our tests on 40 insulators, half of 110 measured Raman lines were met within 1.4%, and nine in ten within 7%; the line of largest area was the one that is measured strongest in 8 of 10 crystals (whose spectra we took from memory), and no efficiency was set against a measured one."}, "notes": ["Strongest means of largest area. Widths aren't calculated, and a narrow line may stand taller.", "Only a few kinds of bond are examined in naming a mode's motion, so it may also stretch others.", "Polar modes are given at their transverse frequencies, with only the Raman area that is scattered within about 15 cm⁻¹ of those. Their longitudinal and oblique waves scatter at other frequencies, and are left out of the lines, the total and the shares.", "Stability away from Γ wasn't calculated.", "The remaining notes are on the crystal's structure and ground state.", "The gap in r²SCAN is typically 20 to 30% too narrow, by our tests."], "structure": {"cell": {"a": 7.581, "b": 9.511, "c": 6.901}, "sites": [["K", "2a", 0, 0, 0.0812], ["La", "2b", 0, 0.5, 0.7409], ["Si", "2b", 0, 0.5, 0.2473], ["C", "4c", 0.1709, 0.2707, 0.3643], ["C", "4c", 0.2141, 0.7, 0.1258], ["N", "4c", 0.0999, 0.3873, 0.4059], ["N", "4c", 0.1365, 0.5858, 0.0873], ["N", "4c", 0.2106, 0.3073, 0.8462], ["N", "4c", 0.2364, 0.1604, 0.3291]], "relaxed_in": "r²SCAN", "starting_structure": "a calculated one from the Materials Project"}, "values": {"lines_allowed_by_symmetry": 87, "strongest_line_cm-1": 2191, "strongest_line_percent_of_area": 19, "strongest_line_efficiency_1e-9_per_cm_per_sr": 180, "total_efficiency_1e-9_per_cm_per_sr": 960, "lines": [{"frequency_cm-1": 60, "symmetry": "B3", "area_percent_of_strongest": "<1", "kinetic_energy_and_motion": "K 56%, N 31%"}, {"frequency_cm-1": 66, "symmetry": "A", "area_percent_of_strongest": "<1", "kinetic_energy_and_motion": "K 87%"}, {"frequency_cm-1": 66, "symmetry": "B2", "area_percent_of_strongest": 2, "kinetic_energy_and_motion": "N 37%, La 37%, K 20%"}, {"frequency_cm-1": 76, "symmetry": "B1", "area_percent_of_strongest": 1, "kinetic_energy_and_motion": "K 85%"}, {"frequency_cm-1": 78, "symmetry": "A", "area_percent_of_strongest": "<1", "kinetic_energy_and_motion": "La 57%, N 23%"}, {"frequency_cm-1": 79, "symmetry": "B2", "area_percent_of_strongest": 1, "kinetic_energy_and_motion": "K 57%, La 20%, N 17%"}, {"frequency_cm-1": 93, "symmetry": "A", "area_percent_of_strongest": 3, "kinetic_energy_and_motion": "N 68%, C 27%; turns SiC₄N₈ groups"}, {"frequency_cm-1": 99, "symmetry": "B3", "area_percent_of_strongest": 7, "kinetic_energy_and_motion": "N 62%"}, {"frequency_cm-1": 106, "symmetry": "B3", "area_percent_of_strongest": "<1", "kinetic_energy_and_motion": "La 51%, N 24%"}, {"frequency_cm-1": 113, "symmetry": "B2", "area_percent_of_strongest": "<1", "kinetic_energy_and_motion": "N 66%, C 20%; turns SiC₄N₈ groups"}, {"frequency_cm-1": 116, "symmetry": "B2", "area_percent_of_strongest": "<1", "kinetic_energy_and_motion": "N 55%, Si 25%"}, {"frequency_cm-1": 120, "symmetry": "B1", "area_percent_of_strongest": 65, "kinetic_energy_and_motion": "N 83%, C 16%; turns SiC₄N₈ groups"}, {"frequency_cm-1": 121, "symmetry": "B3", "area_percent_of_strongest": 16, "kinetic_energy_and_motion": "N 47%, K 20%, La 18%"}, {"frequency_cm-1": 127, "symmetry": "B2", "area_percent_of_strongest": 2, "kinetic_energy_and_motion": "N 66%; bends SiC₄N₈ groups"}, {"frequency_cm-1": 131, "symmetry": "B3", "area_percent_of_strongest": "<1", "kinetic_energy_and_motion": "N 38%, K 33%, C 16%"}, {"frequency_cm-1": 140, "symmetry": "B2", "area_percent_of_strongest": 4, "kinetic_energy_and_motion": "N 39%, La 28%, K 21%"}, {"frequency_cm-1": 142, "symmetry": "B1", "area_percent_of_strongest": 14, "kinetic_energy_and_motion": "N 76%, C 19%; bends SiC₄N₈ groups"}, {"frequency_cm-1": 149, "symmetry": "B3", "area_percent_of_strongest": "<1", "kinetic_energy_and_motion": "N 53%, K 26%"}, {"frequency_cm-1": 150, "symmetry": "A", "area_percent_of_strongest": 11, "kinetic_energy_and_motion": "N 82%, C 17%; bends SiC₄N₈ groups"}, {"frequency_cm-1": 151, "symmetry": "B2", "area_percent_of_strongest": "<1", "kinetic_energy_and_motion": "K 65%, N 25%"}, {"frequency_cm-1": 152, "symmetry": "A", "area_percent_of_strongest": 12, "kinetic_energy_and_motion": "N 74%, C 25%; bends SiC₄N₈ groups"}, {"frequency_cm-1": 159, "symmetry": "B3", "area_percent_of_strongest": 5, "kinetic_energy_and_motion": "N 53%, K 23%, C 19%"}, {"frequency_cm-1": 161, "symmetry": "B2", "area_percent_of_strongest": 2, "kinetic_energy_and_motion": "N 70%, C 18%; turns SiC₄N₈ groups"}, {"frequency_cm-1": 165, "symmetry": "B1", "area_percent_of_strongest": 14, "kinetic_energy_and_motion": "N 77%; bends SiC₄N₈ groups"}, {"frequency_cm-1": 170, "symmetry": "B1", "area_percent_of_strongest": 9, "kinetic_energy_and_motion": "N 69%, C 16%; bends SiC₄N₈ groups"}, {"frequency_cm-1": 173, "symmetry": "A", "area_percent_of_strongest": 3, "kinetic_energy_and_motion": "N 68%, C 25%; shifts SiC₄N₈ groups"}, {"frequency_cm-1": 176, "symmetry": "B1", "area_percent_of_strongest": 7, "kinetic_energy_and_motion": "N 68%, C 19%; bends SiC₄N₈ groups"}, {"frequency_cm-1": 178, "symmetry": "B3", "area_percent_of_strongest": 4, "kinetic_energy_and_motion": "N 80%; bends SiC₄N₈ groups"}, {"frequency_cm-1": 179, "symmetry": "B3", "area_percent_of_strongest": 13, "kinetic_energy_and_motion": "N 64%, La 18%"}, {"frequency_cm-1": 194, "symmetry": "A", "area_percent_of_strongest": "<1", "kinetic_energy_and_motion": "N 96%; bends SiC₄N₈ groups"}, {"frequency_cm-1": 198, "symmetry": "B2", "area_percent_of_strongest": 15, "kinetic_energy_and_motion": "N 68%, La 19%"}, {"frequency_cm-1": 207, "symmetry": "B3", "area_percent_of_strongest": 3, "kinetic_energy_and_motion": "N 49%, La 27%, C 16%"}, {"frequency_cm-1": 207, "symmetry": "B2", "area_percent_of_strongest": 12, "kinetic_energy_and_motion": "N 67%, C 17%; bends SiC₄N₈ groups"}, {"frequency_cm-1": 212, "symmetry": "A", "area_percent_of_strongest": "<1", "kinetic_energy_and_motion": "N 59%, La 27%; bends SiC₄N₈ groups"}, {"frequency_cm-1": 216, "symmetry": "B1", "area_percent_of_strongest": 10, "kinetic_energy_and_motion": "N 68%, Si 18%; bends SiC₄N₈ groups"}, {"frequency_cm-1": 226, "symmetry": "B2", "area_percent_of_strongest": 2, "kinetic_energy_and_motion": "N 66%, La 18%, C 15%; bends SiC₄N₈ groups"}, {"frequency_cm-1": 237, "symmetry": "B3", "area_percent_of_strongest": 3, "kinetic_energy_and_motion": "N 75%, C 15%; bends SiC₄N₈ groups"}, {"frequency_cm-1": 272, "symmetry": "B1", "area_percent_of_strongest": 1, "kinetic_energy_and_motion": "N 85%; bends SiC₄N₈ groups"}, {"frequency_cm-1": 292, "symmetry": "A", "area_percent_of_strongest": 16, "kinetic_energy_and_motion": "N 88%; bends SiC₄N₈ groups"}, {"frequency_cm-1": 310, "symmetry": "A", "area_percent_of_strongest": 34, "kinetic_energy_and_motion": "N 77%, C 22%; bends SiC₄N₈ groups"}, {"frequency_cm-1": 365, "symmetry": "A", "area_percent_of_strongest": "<1", "kinetic_energy_and_motion": "N 60%, C 25%; bends SiC₄N₈ groups"}, {"frequency_cm-1": 367, "symmetry": "B3", "area_percent_of_strongest": 2, "kinetic_energy_and_motion": "N 63%, C 19%, Si 18%; bends SiC₄N₈ groups"}, {"frequency_cm-1": 369, "symmetry": "B1", "area_percent_of_strongest": 6, "kinetic_energy_and_motion": "N 61%, C 26%; bends SiC₄N₈ groups"}, {"frequency_cm-1": 373, "symmetry": "B1", "area_percent_of_strongest": 2, "kinetic_energy_and_motion": "N 70%, C 29%; bends SiC₄N₈ groups"}, {"frequency_cm-1": 385, "symmetry": "B2", "area_percent_of_strongest": "<1", "kinetic_energy_and_motion": "N 60%, C 21%, Si 18%; bends SiC₄N₈ groups"}, {"frequency_cm-1": 391, "symmetry": "B2", "area_percent_of_strongest": "<1", "kinetic_energy_and_motion": "N 63%, C 20%, Si 17%; bends SiC₄N₈ groups"}, {"frequency_cm-1": 411, "symmetry": "B3", "area_percent_of_strongest": "<1", "kinetic_energy_and_motion": "N 61%, C 23%, Si 16%; bends SiC₄N₈ groups"}, {"frequency_cm-1": 540, "symmetry": "B1", "area_percent_of_strongest": "<1", "kinetic_energy_and_motion": "C 59%, N 41%; bends SiC₄N₈ groups"}, {"frequency_cm-1": 547, "symmetry": "A", "area_percent_of_strongest": 11, "kinetic_energy_and_motion": "C 61%, N 38%; bends SiC₄N₈ groups"}, {"frequency_cm-1": 599, "symmetry": "B1", "area_percent_of_strongest": 8, "kinetic_energy_and_motion": "C 68%, N 17%; bends SiC₄N₈ groups"}, {"frequency_cm-1": 606, "symmetry": "A", "area_percent_of_strongest": "<1", "kinetic_energy_and_motion": "C 67%, Si 17%, N 16%; bends SiC₄N₈ groups"}, {"frequency_cm-1": 609, "symmetry": "B3", "area_percent_of_strongest": "<1", "kinetic_energy_and_motion": "C 69%, N 24%; bends SiC₄N₈ groups"}, {"frequency_cm-1": 609, "symmetry": "A", "area_percent_of_strongest": "<1", "kinetic_energy_and_motion": "C 68%, N 31%; bends SiC₄N₈ groups"}, {"frequency_cm-1": 610, "symmetry": "B2", "area_percent_of_strongest": "<1", "kinetic_energy_and_motion": "C 68%, N 19%; bends SiC₄N₈ groups"}, {"frequency_cm-1": 612, "symmetry": "B1", "area_percent_of_strongest": "<1", "kinetic_energy_and_motion": "C 69%, N 31%; bends SiC₄N₈ groups"}, {"frequency_cm-1": 613, "symmetry": "B3", "area_percent_of_strongest": "<1", "kinetic_energy_and_motion": "C 68%, N 23%; bends SiC₄N₈ groups"}, {"frequency_cm-1": 617, "symmetry": "B3", "area_percent_of_strongest": 2, "kinetic_energy_and_motion": "C 59%, N 29%; bends SiC₄N₈ groups"}, {"frequency_cm-1": 617, "symmetry": "B2", "area_percent_of_strongest": "<1", "kinetic_energy_and_motion": "C 63%, N 32%; bends SiC₄N₈ groups"}, {"frequency_cm-1": 617, "symmetry": "A", "area_percent_of_strongest": "<1", "kinetic_energy_and_motion": "C 69%, N 31%; bends SiC₄N₈ groups"}, {"frequency_cm-1": 617, "symmetry": "B2", "area_percent_of_strongest": "<1", "kinetic_energy_and_motion": "C 66%, N 28%; bends SiC₄N₈ groups"}, {"frequency_cm-1": 624, "symmetry": "B1", "area_percent_of_strongest": "<1", "kinetic_energy_and_motion": "C 66%, N 34%; bends SiC₄N₈ groups"}, {"frequency_cm-1": 642, "symmetry": "B2", "area_percent_of_strongest": 1, "kinetic_energy_and_motion": "C 53%, Si 30%, N 17%; bends SiC₄N₈ groups"}, {"frequency_cm-1": 643, "symmetry": "B3", "area_percent_of_strongest": "<1", "kinetic_energy_and_motion": "C 54%, Si 26%, N 20%; bends SiC₄N₈ groups"}, {"frequency_cm-1": 729, "symmetry": "A", "area_percent_of_strongest": 3, "kinetic_energy_and_motion": "N 74%, C 26%; stretches Si–N symmetrically"}, {"frequency_cm-1": 735, "symmetry": "B1", "area_percent_of_strongest": "<1", "kinetic_energy_and_motion": "N 73%, C 27%; stretches Si–N symmetrically"}, {"frequency_cm-1": 760, "symmetry": "B3", "area_percent_of_strongest": 5, "kinetic_energy_and_motion": "N 60%, Si 26%; stretches Si–N antisymmetrically"}, {"frequency_cm-1": 766, "symmetry": "B2", "area_percent_of_strongest": "<1", "kinetic_energy_and_motion": "N 58%, Si 31%; stretches Si–N antisymmetrically"}, {"frequency_cm-1": 776, "symmetry": "B2", "area_percent_of_strongest": 2, "kinetic_energy_and_motion": "N 62%, Si 28%; stretches Si–N antisymmetrically"}, {"frequency_cm-1": 780, "symmetry": "B3", "area_percent_of_strongest": "<1", "kinetic_energy_and_motion": "N 58%, Si 33%; stretches Si–N antisymmetrically"}, {"frequency_cm-1": 813, "symmetry": "B1", "area_percent_of_strongest": 6, "kinetic_energy_and_motion": "N 50%, Si 41%; stretches Si–N antisymmetrically"}, {"frequency_cm-1": 816, "symmetry": "A", "area_percent_of_strongest": "<1", "kinetic_energy_and_motion": "N 50%, Si 42%; stretches Si–N antisymmetrically"}, {"frequency_cm-1": 1339, "symmetry": "B2", "area_percent_of_strongest": "<1", "kinetic_energy_and_motion": "N 96%; stretches C–N"}, {"frequency_cm-1": 1340, "symmetry": "B3", "area_percent_of_strongest": "<1", "kinetic_energy_and_motion": "N 96%; stretches C–N"}, {"frequency_cm-1": 1349, "symmetry": "B2", "area_percent_of_strongest": "<1", "kinetic_energy_and_motion": "N 96%; stretches C–N"}, {"frequency_cm-1": 1354, "symmetry": "B3", "area_percent_of_strongest": "<1", "kinetic_energy_and_motion": "N 96%; stretches C–N"}, {"frequency_cm-1": 1360, "symmetry": "A", "area_percent_of_strongest": 2, "kinetic_energy_and_motion": "N 96%; stretches C–N"}, {"frequency_cm-1": 1364, "symmetry": "B1", "area_percent_of_strongest": "<1", "kinetic_energy_and_motion": "N 98%; stretches C–N"}, {"frequency_cm-1": 1368, "symmetry": "A", "area_percent_of_strongest": 17, "kinetic_energy_and_motion": "N 99%; stretches C–N"}, {"frequency_cm-1": 1369, "symmetry": "B1", "area_percent_of_strongest": "<1", "kinetic_energy_and_motion": "N 98%; stretches C–N"}, {"frequency_cm-1": 2140, "symmetry": "A", "area_percent_of_strongest": 1, "kinetic_energy_and_motion": "C 68%, N 32%; stretches C–N"}, {"frequency_cm-1": 2157, "symmetry": "B3", "area_percent_of_strongest": 2, "kinetic_energy_and_motion": "C 69%, N 31%; stretches C–N"}, {"frequency_cm-1": 2159, "symmetry": "B2", "area_percent_of_strongest": 1, "kinetic_energy_and_motion": "C 69%, N 31%; stretches C–N"}, {"frequency_cm-1": 2169, "symmetry": "B1", "area_percent_of_strongest": 49, "kinetic_energy_and_motion": "C 68%, N 32%; stretches C–N"}, {"frequency_cm-1": 2173, "symmetry": "B2", "area_percent_of_strongest": 6, "kinetic_energy_and_motion": "C 69%, N 31%; stretches C–N"}, {"frequency_cm-1": 2175, "symmetry": "B3", "area_percent_of_strongest": 4, "kinetic_energy_and_motion": "C 69%, N 31%; stretches C–N"}, {"frequency_cm-1": 2191, "symmetry": "A", "area_percent_of_strongest": 100, "kinetic_energy_and_motion": "C 68%, N 32%; stretches C–N"}, {"frequency_cm-1": 2286, "symmetry": "B1", "area_percent_of_strongest": "<1", "kinetic_energy_and_motion": "C 67%, N 33%; stretches C–N"}], "optical_modes_by_where_symmetry_allows_them": {"Raman": "21A", "Raman and infrared": "20B1 + 23B2 + 23B3"}, "mean_electronic_permittivity": 3.05}, "ground_state": {"method": "r²SCAN", "program": "dft", "energy_above_hull_meV_per_atom": 27, "magnetic_order": "none"}, "notes_on_the_results": {"notes": ["In the vibration at 2191 cm⁻¹, with the largest move of an atom taken as 0.1 Å, the first-order changes of length include −0.13 to +0.16 Å for C–N (1.18 to 1.26 Å long, and changing most at 1.18), +0.02 Å for Si–N (1.71 to 1.72 Å long), −0.06 to +0.01 Å for La–N (2.54 to 2.73 Å long, and changing most at 2.54) and −0.02 to −0.01 Å for K–N (2.90 to 3.10 Å long).", "For the three strongest lines, the sites with at least 15% of the kinetic energy are: C2 (39%) and C1 (29%) in the A line at 2191 cm⁻¹; N3 (58%) and N4 (24%) in the B1 line at 120 cm⁻¹; C1 (36%) and C2 (32%) in the B1 line at 2169 cm⁻¹. An element's sites are numbered in the structure's order."]}, "run_times": {"this_property": ["r²SCAN DFPT Γ-point phonons, permittivity and Born charges with their ground state (30 atoms, 24 k-points, further k-points of its own for the field's response): 86 s on 16 vCPUs (AMD EPYC).", "r²SCAN DFPT Raman tensors and χ⁽²⁾ with their ground state (30 atoms, 12 k-points, 18-point k-mesh for the density and further k-points of its own for the field's response): 2.1 min on 16 vCPUs (AMD EPYC).", "Together these used 57 vCPU-minutes."]}}